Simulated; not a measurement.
{"formula": "BaTe4O9", "space_group": "C2/c", "property": "the electronic and static permittivities, Born charges and optical vibrations at Γ", "method": {"name": "the dielectric response, starting from the crystal as relaxed in r²SCAN+rVV10", "program": "our DFT code", "run_in": "r²SCAN+rVV10", "as_run": ["Our DFT code calculated the response to a field by perturbation theory in r²SCAN, and the vibrations at Γ from displacements in r²SCAN+rVV10, for the relaxed crystal."], "by_quantity": ["birefringence: r²SCAN, of the electrons alone, at long wavelengths; in size", "electronic permittivity: r²SCAN", "refractive index: r²SCAN, of the electrons alone, at long wavelengths"], "in_general": "Perturbation theory gives the electronic permittivity and, except in most magnets, the Born charges. Where it can't take the ground state's functional, another stands in. Harmonic vibrations give the ions' part. Against measurements, r²SCAN's electronic permittivity was typically 5% off (HSE06's 2%), at worst 31% high or 66% low, and the top frequency 3%. Across 120 crystals, r²SCAN's static permittivity was typically 4% off below 20, and 21% above. Our DFT code gives the electrons' response and force constants. A repeat uses VASP. Our own scripts take slopes where runs give only forces or Berry phases, impose symmetry and sum rules, find the modes, and apply Gonze and Lee's formulas."}, "notes": ["Our DFT code calculated the response to a field by perturbation theory in r²SCAN, and the vibrations at Γ from displacements in r²SCAN+rVV10, for the relaxed crystal."], "structure": {"cell": {"a": 19.352, "b": 4.494, "c": 23.175, "beta": 113.22}, "sites": [["Ba", "8f", 0.2092, 0.218, 0.1601], ["Te", "8f", 0.0361, 0.3229, 0.6514], ["Te", "8f", 0.0839, 0.3396, 0.5099], ["Te", "8f", 0.1099, 0.1738, 0.2807], ["Te", "8f", 0.1975, 0.0087, 0.449], ["O", "8f", 0.0073, 0.4904, 0.0565], ["O", "8f", 0.0569, 0.278, 0.1815], ["O", "8f", 0.0867, 0.2191, 0.7453], ["O", "8f", 0.1115, 0.254, 0.4344], ["O", "8f", 0.1252, 0.2622, 0.6417], ["O", "8f", 0.138, 0.3138, 0.0321], ["O", "8f", 0.1651, 0.0758, 0.8597], ["O", "8f", 0.202, 0.2355, 0.2762], ["O", "8f", 0.2384, 0.1754, 0.5522]], "relaxed_in": "r²SCAN+rVV10", "starting_structure": "a measured one from the Crystallography Open Database"}, "values": {"electronic_permittivity": "4.21 (in r²SCAN)", "static_permittivity": 18.5, "refractive_index": "2.051 (in r²SCAN)", "birefringence": "0.176 (in r²SCAN)", "lowest_optical_vibration_at_Γ_in_cm⁻¹": 21, "highest_vibration_at_Γ_without_the_longitudinal_shift_in_cm⁻¹": 792, "highest_vibration_at_Γ_with_the_longitudinal_shift_in_cm⁻¹": 794}, "notes_on_the_results": {"notes": ["Electronic permittivity ε∞, with the ions held: 3.94 along b, and from 4.00 to 4.67 in the plane of a and c, with a mean of 4.21. Well below the gap and above the vibrations, the mean gives a refractive index of 2.051, and the birefringence is 0.176.", "Born charges in e, as means over directions, with their range over an element's sites: Ba +2.82, Te +4.14 to +4.25, O −2.61 to −1.77.", "Static permittivity, with the ions free and the cell held: 10.0 along b, and from 13.6 to 32.0 in the plane of a and c, with a mean of 18.5. Of the 14.3 that the ions add to the mean, 2.21 comes from the vibration at 254 cm⁻¹ (kinetic energy 80% O and 20% Te) and 1.47 from that at 115 cm⁻¹ (67% Te and 30% O). The lowest vibration that adds 0.1 or more is at 38 cm⁻¹ (77% Te and 20% O), and adds 0.21. The polar vibrations' mean frequency, weighted by what each adds and taken over inverse squares, is 104 cm⁻¹.", "Optical vibrations at Γ, without the longitudinal shift, run from 21 to 792 cm⁻¹, and number 165. The lowest one's kinetic energy is 73% Te and 19% O, and the highest one's 90% O and 10% Te. With the field that a long polar wave brings, the highest frequency in any direction is 794 cm⁻¹."]}, "run_times": {"this_calculation": ["Our DFT code, r²SCAN+rVV10 finite-difference Γ-point phonons with their ground state (56 atoms, 12 k-points): 15 min on 16 vCPUs (AMD EPYC).", "Our DFT code, r²SCAN DFPT permittivity and Born charges with their ground state (56 atoms, 12 k-points, further k-points of its own for the field's response): 69 s on 16 vCPUs (AMD EPYC).", "Together these used 4.2 vCPU-hours."]}}